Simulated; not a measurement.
{"material": "amorphous Ge₄₉Sb₁₄Se₃₇", "family": "selector and phase-change alloys", "design": {"base": "Ge", "second": "Sb", "second_percent": 14, "third": "Se", "third_percent": 37, "fourth": null, "fourth_percent": 0}, "nominal_atomic_percent": {"Ge": 49.0, "Sb": 14.0, "Se": 37.0}, "method": "One cell of this glass, which learned potentials quenched from the melt and DFT then relaxed. One cell's values scatter about the glass's. The melts were cooled under a load, which was chosen to bring six trial glasses near their measured densities. So fast a quench leaves more disorder than a real glass has, and the composition may really crystallise or unmix. VASP then calculated the cells in r²SCAN+rVV10 at one k-point, without spin. A cell counts as relaxed if no force is over 0.15 eV/Å. A learned potential proposes how the ions follow a strain or a field, and directions in which it slides are pinned. That can leave one cell's modulus a fifth too high. The moduli are Voigt's averages, an upper bound. Neighbours are counted within 0.4 Å of the sum of their covalent radii but not across four-membered rings, and their means are over the atoms. The mean bond length averages each kind of bond's median. The formation energy is from the elements' crystals and molecules, whose runs had their own cutoff and k-meshes, with no correction. The electrons' responses are plain r²SCAN's. The spectrum is of independent electrons on a finer mesh, with the empty bands raised by HSE06's shift. Tauc's line is fitted where α is 100,000 to 400,000 per cm. The index is at 1550 nm, from that spectrum alone. The index leaves out the defects' absorption, below the Tauc gap or under 0.25 eV in r²SCAN. A nearly gapless cell's index can be a fifth from the others'.", "check_against_measurements": {"summary": "Against measurements on chalcogenide films and glasses, this method's mean error, and its root-mean-square error in a change, were: density 3% low and 4% (32 cases, and 1 with no value); Young's modulus 14% low and 20% (32 cases); index 7% high and 11% (18 cases); dielectric constant κ 4% high and 24% (8 cases, and 2 with no value); Tauc gap 22% low and 29% (27 cases). Over amorphous materials of all sorts, they were 1% high and 2% for 50 bond lengths, and 1% high and 13% for 53 coordination numbers. Between like materials the Tauc gap did no better than predicting no change. There were too few cases to judge dielectric constant κ. No formation energy or thermal conductivity was compared.", "properties": {"density": {"bar": "met", "least_change_taken_as_resolved": "10%"}, "Young's modulus": {"bar": "missed, with an error in a change of 20%, against a bar of 13% and 44% for predicting no change", "least_change_taken_as_resolved": "22%"}, "refractive index": {"bar": "missed, with an error in a change of 11%, against a bar of 3.5% and 22% for predicting no change", "least_change_taken_as_resolved": "13%"}, "mean bond length": {"bar": "missed, with an error in a change of 2.7% among films, against a bar of 2% and 22% for predicting no change", "least_change_taken_as_resolved": "4%"}, "mean coordination number": {"bar": "missed, with an error in a change of 13% (15% among films), against a bar of 10% and 69% for predicting no change", "least_change_taken_as_resolved": "17%"}}, "failed": {"Tauc gap, between like materials": "an error in a change of 29%, against a bar of 9% and 24% for predicting no change"}}, "atoms_in_the_cell": {"Ge": 49, "Sb": 14, "Se": 37}, "density_g_per_cm3": 4.936, "youngs_modulus_gpa": 34.429, "mean_coordination": 3.12, "mean_bond_length_angstrom": 2.521, "formation_energy_ev_per_atom": -0.03, "bulk_modulus_gpa": 23.755, "shear_modulus_gpa": 13.679, "failures": [], "structure_from_the_learned_potential": {"cubic_cell_side_angstrom": 14.046, "positions_angstrom": {"Ge": [[7.147, 13.176, 2.304], [12.391, 13.092, 2.054], [8.062, 5.4, 7.636], [13.762, 9.947, 11.933], [6.252, 9.417, 3.315], [1.61, 11.548, 11.684], [3.699, 3.159, 11.12], [8.405, 5.374, 1.024], [6.113, 2.399, 0.433], [9.146, 13.982, 13.389], [9.695, 8.786, 2.277], [8.724, 7.806, 7.996], [9.335, 2.734, 5.742], [4.51, 10.47, 9.091], [1.39, 8.485, 10.562], [5.189, 0.633, 1.848], [11.343, 0.685, 12.437], [5.115, 12.556, 12.827], [3.831, 9.025, 10.932], [1.324, 4.844, 5.978], [9.768, 9.478, 4.632], [7.528, 9.295, 1.241], [13.046, 13.623, 10.94], [7.556, 10.427, 5.188], [6.57, 7.041, 0.831], [3.015, 4.057, 2.697], [11.652, 8.236, 10.653], [4.124, 2.021, 3.627], [4.621, 0.696, 10.749], [3.641, 6.367, 3.542], [6.95, 9.505, 7.383], [13.521, 9.457, 5.299], [4.361, 3.857, 13.399], [2.601, 8.675, 3.245], [11.633, 9.273, 0.897], [7.577, 12.893, 4.816], [10.591, 7.788, 6.345], [6.96, 11.512, 0.301], [1.151, 1.784, 8.89], [13.3, 7.783, 1.981], [11.898, 5.554, 13.022], [5.854, 0.13, 6.196], [2.473, 1.041, 5.207], [10.368, 5.795, 4.829], [0.217, 5.482, 10.091], [9.082, 2.627, 9.872], [6.133, 0.939, 8.654], [10.499, 2.797, 1.396], [10.151, 6.37, 2.445]], "Sb": [[3.95, 5.354, 9.59], [0.989, 3.062, 11.179], [13.759, 12.784, 6.879], [2.115, 11.662, 9.016], [12.774, 0.863, 8.525], [12.677, 8.811, 7.738], [13.933, 0.648, 4.661], [4.269, 6.521, 13.625], [6.038, 3.772, 8.329], [10.991, 12.009, 7.0], [1.05, 7.221, 8.178], [11.697, 11.259, 4.349], [10.0, 13.937, 5.124], [5.662, 7.08, 11.185]], "Se": [[9.989, 3.866, 7.988], [2.502, 2.752, 7.065], [0.69, 13.151, 2.768], [2.34, 3.383, 0.523], [8.045, 5.164, 5.246], [2.935, 0.104, 8.957], [0.999, 13.829, 12.272], [7.227, 1.212, 12.68], [6.035, 6.916, 3.284], [3.657, 5.74, 5.79], [12.612, 11.401, 10.274], [12.441, 1.597, 0.293], [3.769, 13.111, 5.677], [11.848, 5.804, 10.153], [4.655, 8.837, 7.332], [5.923, 2.326, 5.172], [0.891, 3.955, 3.707], [13.333, 7.283, 4.303], [11.125, 2.648, 11.078], [1.776, 9.956, 5.114], [4.193, 10.327, 2.575], [9.2, 8.377, 10.209], [10.748, 7.864, 13.123], [7.313, 4.019, 10.628], [8.463, 0.467, 9.165], [12.618, 11.307, 0.256], [9.303, 0.245, 1.714], [8.898, 11.711, 12.947], [7.376, 3.536, 2.132], [6.769, 11.266, 9.028], [3.647, 13.523, 0.489], [3.546, 10.501, 12.872], [12.287, 5.558, 1.618], [9.632, 4.243, 13.345], [11.437, 3.646, 4.841], [1.186, 6.556, 12.026], [1.379, 8.419, 1.195]]}}, "structure_relaxed_by_dft": {"cubic_cell_side_angstrom": 14.017, "positions_angstrom": {"Ge": [[7.138, 13.134, 2.323], [12.277, 13.075, 2.043], [8.049, 5.449, 7.64], [13.647, 9.892, 11.856], [6.34, 9.354, 3.298], [1.575, 11.506, 11.626], [3.716, 3.156, 11.087], [8.443, 5.26, 1.229], [6.077, 2.323, 0.534], [9.034, 13.903, 13.238], [9.738, 8.677, 2.294], [8.824, 7.794, 8.021], [9.269, 2.716, 5.557], [4.513, 10.355, 9.046], [1.363, 8.425, 10.554], [5.101, 0.527, 1.895], [11.22, 0.68, 12.33], [5.176, 12.615, 12.687], [3.79, 8.963, 10.93], [1.12, 4.818, 5.905], [9.867, 9.424, 4.613], [7.593, 9.194, 1.207], [12.94, 13.574, 10.887], [7.662, 10.419, 5.168], [6.636, 6.925, 0.9], [2.944, 4.045, 2.712], [11.617, 8.229, 10.635], [4.068, 2.004, 3.64], [4.578, 0.683, 10.79], [3.5, 6.409, 3.465], [7.045, 9.437, 7.343], [13.611, 9.427, 5.275], [4.395, 3.773, 13.392], [2.667, 8.786, 3.167], [11.636, 9.261, 0.89], [7.568, 12.916, 4.839], [10.697, 7.804, 6.381], [6.836, 11.431, 0.327], [1.134, 1.759, 8.931], [13.387, 7.814, 1.887], [11.804, 5.503, 12.984], [5.828, 0.109, 6.283], [2.423, 1.037, 5.235], [10.501, 5.79, 4.931], [0.156, 5.445, 10.155], [8.998, 2.625, 9.826], [6.086, 1.076, 8.71], [10.513, 2.663, 1.452], [10.276, 6.289, 2.54]], "Sb": [[3.944, 5.406, 9.607], [1.004, 3.068, 11.212], [13.734, 12.775, 6.931], [2.142, 11.619, 8.983], [12.723, 0.906, 8.499], [12.827, 8.707, 7.723], [13.836, 0.655, 4.691], [4.34, 6.421, 13.685], [5.935, 3.852, 8.104], [10.965, 12.042, 6.877], [1.197, 7.017, 8.216], [11.789, 11.153, 4.289], [10.009, 0.054, 5.086], [5.659, 7.077, 11.229]], "Se": [[9.871, 3.766, 7.881], [2.397, 2.787, 7.086], [0.651, 13.267, 2.702], [2.328, 3.359, 0.534], [8.122, 5.548, 5.229], [2.939, 0.11, 8.919], [0.91, 13.778, 12.251], [7.125, 1.229, 12.634], [5.907, 6.878, 3.326], [3.445, 5.77, 5.732], [12.512, 11.377, 10.178], [12.399, 1.522, 0.22], [3.714, 13.081, 5.687], [11.777, 5.804, 10.022], [4.75, 8.721, 7.282], [5.855, 2.301, 5.198], [0.778, 3.905, 3.624], [13.493, 7.289, 4.208], [11.036, 2.712, 11.061], [1.863, 10.042, 5.025], [4.335, 10.429, 2.615], [9.193, 8.494, 10.223], [10.694, 7.831, 13.114], [7.19, 3.99, 10.529], [8.401, 0.418, 9.276], [12.573, 11.309, 0.194], [9.295, 0.259, 1.572], [8.78, 11.627, 12.869], [7.33, 3.435, 2.282], [6.766, 11.158, 9.03], [3.62, 13.558, 0.327], [3.556, 10.549, 12.811], [12.394, 5.554, 1.525], [9.553, 4.159, 13.435], [11.527, 3.619, 4.958], [0.979, 6.578, 12.16], [1.434, 8.639, 1.103]]}}, "run_times": ["melt and quench on a learned NEP in LAMMPS, and an anneal on PET-MAD-S 1.6, 6 runs (100 atoms): 1,129 to 1,670 s each on 4 vCPUs (AMD EPYC).", "r²SCAN+rVV10 relaxation in VASP, 6 runs (100 atoms): 551 to 2,717 s each on 16 vCPUs (AMD EPYC, Intel Xeon).", "r²SCAN response to a field in VASP, with no result: 4,942 s on 16 vCPUs (AMD EPYC).", "r²SCAN+rVV10 elastic constants in VASP, 6 runs (100 atoms): 595 to 1,759 s each on 16 vCPUs (AMD EPYC, Intel Xeon).", "HSE06 levels in VASP, 4 runs (100 atoms): 100 to 194 s each on 16 vCPUs (AMD EPYC, Intel Xeon).", "r²SCAN optical spectrum in VASP, 4 runs (100 atoms): 508 to 972 s each on 16 vCPUs (AMD EPYC).", "r²SCAN response to a field in VASP, 3 runs (100 atoms): 2,919 to 6,826 s each on 16 vCPUs (AMD EPYC).", "r²SCAN+rVV10 force constants in VASP, 2 runs (100 atoms): 541 to 619 s each on 16 vCPUs (AMD EPYC)."]}